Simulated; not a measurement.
{"formula": "NaBa4Sb3O12", "space_group": "Im-3m", "property": "surface energy and band edges", "of": {"face": "(1 1 0)", "terminations": ["half a plane of O, with 2 O at 0.13 Å and Ba2Sb2O2 at 1.47 Å beneath it as cut", "half a plane of O, with NaBa2SbO2 at 1.47 Å beneath it as cut"]}, "method": {"name": "r²SCAN on a slab", "program": "dft"}, "notes": ["The cut leaves half of one plane on each side, and a face that ends in a whole plane can have very different values.", "The cut breaks 24.6 Ba–O (2.93 to 2.94 Å), 4.1 Na–O (2.26 Å) and 4.1 Sb–O (2.08 Å) bonds per nm², for the two new faces together.", "The slab's two sides differ, so its energy and stress are their means, and any pair of numbers is in the order of the terminations.", "The slab is bare and stoichiometric. A learned potential (PET-OMat) chose its cut.", "The values leave out spin–orbit coupling.", "The remaining notes are on the crystal's structure and ground state.", "The gap in r²SCAN is typically 20 to 30% too narrow, by our tests."], "caution": "Some of these results are doubtful; see the notes after them.", "structure": {"cell": {"a": 8.3}, "sites": [["Na", "2a", 0, 0, 0], ["Ba", "8c", 0.25, 0.25, 0.25], ["Sb", "6b", 0, 0.5, 0.5], ["O", "12d", 0.25, 0, 0.5], ["O", "12e", 0.2724, 0, 0]], "relaxed_in": "r²SCAN", "starting_structure": "a measured one from the Crystallography Open Database", "slab": {"atoms": 60, "thickness_A": 17.6, "surface_cell": {"a": 7.19, "b": 7.19, "gamma": 109.5}}}, "values": {"mean_surface_energy_J_per_m2": null, "ionisation_energy_eV": null, "electron_affinity_eV": null}, "ground_state": {"method": "r²SCAN", "program": "dft", "energy_above_hull_meV_per_atom": 0, "magnetic_order": "none"}, "notes_on_the_results": {"notes": ["As cut, the slab has an electric field inside, from a polar cut or from charge that passes between its sides, and it wasn't relaxed. Another termination of this face needn't have one. Such a field tilts a slab's levels, and makes its energy depend on its thickness. So its figures are unreliable, and none is given as a value."], "on_the_method": {"known_error": "None applies, since it gives no value."}}, "run_times": {"this_property": ["The learned potential PET-OMat, first guess at the structure, which DFT may not use (20 atoms): 10 s on 4 vCPUs (AMD EPYC).", "The learned potential PET-OMat, screening and relaxations of candidate slabs, 4 runs (at most 128 atoms): from 56 s (1 face) to 6.2 min (8 faces) on 16 vCPUs, summing to 11 min.", "r²SCAN relaxation in a fixed cell, 7 runs (cell with vacuum): from 30 s (60 atoms, 4 k-points, 8 steps) to 6.5 min (120 atoms, 15 k-points, 6 steps) on 16 vCPUs (AMD EPYC), summing to 17 min.", "r²SCAN single point, 18 runs: from 22 s (60 atoms, 9 k-points, cell with vacuum) to 8.3 min (120 atoms, 28 k-points, cell with vacuum) on 16 vCPUs (AMD EPYC), summing to 40 min.", "r²SCAN single point, 5 runs: from 8 s (20 atoms, 54 k-points) to 46 s (60 atoms, 4 k-points, cell with vacuum) on 4 vCPUs (AMD EPYC), summing to 1.9 min.", "r²SCAN single point with band energies, 3 runs (cell with vacuum): from 1.8 min (100 atoms, 9 k-points, bands at 16 k-points) to 8.9 min (120 atoms, 28 k-points, bands at 15 k-points) on 16 vCPUs (AMD EPYC), summing to 13 min.", "r²SCAN single point with band energies, 2 runs (20 atoms, bands at 1 k-point): 6 s (3×3×3 k-mesh) and 8 s (32 k-points) on 4 vCPUs (AMD EPYC).", "HSE06 single point (20 atoms, 32 k-points): 21 s on 16 vCPUs (AMD EPYC).", "HSE06 single point, 2 runs (cell with vacuum): 49 s (60 atoms, 4 k-points) and 9.9 min (80 atoms, 9 k-points) on 16 vCPUs (AMD EPYC).", "Together these used 25 vCPU-hours.", "These runs were for 7 cuts of its faces together."]}}